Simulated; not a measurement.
{"material": "Pm-3m NiAl(110) on I4/mmm Pa(110)", "family": "joints between two conductors", "design": {"substrate": "Pa", "film": "NiAl", "fit": 1}, "method": "One abrupt interface between two stoichiometric slabs in vacuum, at 0 K, with the film strained to the substrate. Indices are on the axes of each space group's standard setting. Each crystal was relaxed beforehand in r²SCAN+rVV10 in VASP. The learned potential PET-MAD ranked its faces and endings, and with D3 chose the arrangement, and but for magnetic metals and some other magnets set the film's thinning and inner displacements and each slab's far face, which DFT holds as they are. r²SCAN+rVV10 in our DFT code (PAW, 480 eV, dipole correction) relaxed up to 6 Å on each side of the interface, and the same atoms of each slab alone, for up to three pairs of endings. The values are those of the pair with the highest work of separation less the cost of its two cuts, which is the potential's less what the bare slabs gain in DFT.", "check_against_measurements": {"summary": "The works were compared with published values for 30 pairs. The 6 pairs of solid elements, whose values rest on estimated surface energies, were 0.27 J/m² off (root mean square), but the 24 of a metal on a carbide, nitride or boride, mostly measured as liquid drops and then raised by 28% (the median by which the solid metals' calculated surface energies exceed their liquids' measured surface tensions), were 1.3 J/m² too high on average, and their differences hardly beat predicting none (1.15 against 1.26 J/m²). The work functions of 41 faces, nearly all of elements, were 0.31 eV off, and 0.11 eV too low on average. Works between other compounds, and the distance, are unchecked. About a fifth of the library was added after this comparison: most of its magnets, ordered alloys and semimetals, every crystal of over 24 atoms, and those with Pr, Nd or a noble gas.", "properties": {"work of separation": {"bar": "missed, with an error in a change of 1.18 J/m², against a bar of 0.45 and 1.44 for predicting no change", "least_change_taken_as_resolved": "1.45 J/m²"}, "contact potential": {"bar": "missed, with an error in a change of 0.41 eV, against a bar of 0.30 and 0.82 for predicting no change", "least_change_taken_as_resolved": "0.45 eV"}}}, "warnings": ["Nothing tests how far the two crystals would react in time, or whether this interface could be grown. Other faces, endings or oxygen contents can give very different values."], "substrate": {"formula": "Pa", "space_group": "I4/mmm", "lattice_lengths_A": [3.911, 3.911, 3.18], "face": "(110)", "cells_in_the_ending": 1, "outer_planes_before_relaxing": "Pa, Pa at 2.8 Å", "bare_work_function_eV": 3.65}, "film": {"formula": "NiAl", "space_group": "Pm-3m", "lattice_lengths_A": [2.857, 2.857, 2.857], "face": "(110)", "cells_in_the_ending": 1, "outer_planes_before_relaxing": "NiAl, NiAl at 2.0 Å", "on_the_relaxed_bare_face": "each element's outermost atom lies at a depth of 0.0 Å for Al and 0.2 Å for Ni", "note": "The lattice lengths are the unstrained crystal's, and the bare levels the strained film's.", "bare_work_function_eV": 4.85}, "fit": "4 cells of NiAl(110) on 5 of Pa(110), with [001] along [1-10], in 44.0 Å² and 73 atoms; the film is strained by −1.6% and −3.2% in the plane and +1.7% along its normal", "values": {"work_of_separation_J_per_m2": 3.23, "shortest_distance_across_A": 2.66, "contact_potential_eV": 1.19}, "standard_errors": {}, "definitions": {"work_of_separation_J_per_m2": "The energy to part the interface into two relaxed slabs, with the film still strained.", "shortest_distance_across_A": "The shortest distance between an atom of the substrate and one of the film.", "contact_potential_eV": "The film's work function less the substrate's, on the bare faces that join."}, "search": ["the learned potential PET-MAD, with D3's dispersion, relaxed 32 placings, and has a work of separation of 3.60 J/m² for this one", "NiAl ends, before relaxing and in one cell of its face, in NiAl, NiAl at 2.0 Å"], "other_endings": [], "bonding": "shortest distance across 2.66 Å (Ni–Pa, the film's atom first); contacts within 1.17 times their covalent radii and 0.7 Å of both atoms' shortest: Ni–Pa 13.6 per nm² at 2.66–3.42 Å, Al–Pa 22.7 per nm² at 3.11–3.30 Å", "structure": {"cell_A": [[0.0, 5.531, 0.0], [-7.951, 2.766, 0.0], [0.0, 0.0, 38.4]], "symbols": "Pa Pa Pa Pa Pa Pa Pa Pa Pa Pa Pa Pa Pa Pa Pa Pa Pa Pa Pa Pa Pa Pa Pa Pa Pa Ni Al Ni Al Ni Al Ni Al Ni Al Ni Al Ni Al Ni Al Ni Al Ni Al Ni Al Ni Al Ni Al Ni Al Ni Al Ni Al Ni Al Ni Al Ni Al Ni Al Ni Al Ni Al Ni Al Ni Al", "substrate_atoms": 25, "positions_from_the_learned_potential_A": [[-4.77, 2.76, 7.18], [-3.18, 2.76, 9.94], [-4.77, 2.77, 12.7], [-3.4, 2.75, 15.18], [-6.28, 5.51, 18.55], [-3.18, 5.53, 7.18], [-1.59, 5.53, 9.94], [-3.18, 5.53, 12.7], [-1.98, 5.51, 15.75], [-4.51, 2.75, 18.09], [-1.59, 2.76, 7.18], [-7.95, 5.53, 9.94], [-1.59, 2.77, 12.7], [-0.23, 2.74, 15.52], [-2.86, 5.51, 18.49], [-7.95, 8.3, 7.18], [-6.36, 2.76, 9.94], [-0.0, 0.0, 12.7], [-6.63, 2.74, 15.27], [-1.47, 2.75, 18.11], [-6.36, 5.53, 7.18], [-4.77, 5.53, 9.94], [-6.36, 5.53, 12.7], [-5.16, 5.51, 15.84], [-7.61, 2.75, 18.07], [-0.57, 5.52, 31.05], [-2.56, 4.13, 31.22], [-2.56, 5.51, 29.05], [-0.57, 4.13, 29.1], [-0.57, 5.52, 27.05], [-2.56, 4.13, 27.04], [-2.56, 5.52, 25.0], [-0.57, 4.13, 25.0], [-0.58, 5.52, 22.94], [-2.55, 4.1, 22.96], [-2.53, 5.52, 21.05], [-0.56, 4.14, 20.85], [-0.57, 2.75, 31.05], [-2.56, 1.37, 31.22], [-2.56, 2.75, 29.05], [-0.57, 1.37, 29.1], [-0.57, 2.75, 27.05], [-2.56, 1.37, 27.04], [-2.55, 2.75, 24.99], [-0.57, 1.37, 25.0], [-0.55, 2.75, 22.95], [-2.55, 1.4, 22.97], [-2.58, 2.75, 20.75], [-0.56, 1.36, 20.85], [-4.54, 5.52, 31.05], [-6.53, 4.13, 31.22], [-6.53, 5.51, 29.05], [-4.54, 4.13, 29.1], [-4.54, 5.52, 27.05], [-6.53, 4.13, 27.04], [-6.52, 5.52, 25.0], [-4.54, 4.13, 25.01], [-4.54, 5.52, 22.98], [-6.53, 4.1, 22.97], [-6.56, 5.52, 21.07], [-4.54, 4.15, 20.91], [-4.54, 2.75, 31.05], [-6.53, 6.9, 31.22], [-6.53, 2.75, 29.05], [-4.54, 6.9, 29.1], [-4.54, 2.75, 27.05], [-6.53, 6.9, 27.04], [-6.53, 2.75, 25.0], [-4.54, 6.9, 25.01], [-4.54, 2.75, 22.96], [-6.53, 6.93, 22.97], [-6.48, 2.75, 20.74], [-4.54, 6.88, 20.91]], "relaxed_positions_A": [[-4.77, 2.76, 7.18], [-3.18, 2.76, 9.94], [-4.77, 2.77, 12.7], [-3.19, 2.78, 15.42], [-6.38, 5.53, 18.42], [-3.18, 5.53, 7.18], [-1.59, 5.53, 9.94], [-3.18, 5.53, 12.7], [-1.58, 5.54, 15.45], [-4.77, 2.77, 18.07], [-1.59, 2.76, 7.18], [-7.95, 5.53, 9.94], [-1.59, 2.77, 12.7], [-0.01, 2.77, 15.49], [-3.17, 5.54, 18.29], [-7.95, 8.3, 7.18], [-6.36, 2.76, 9.94], [0.0, 0.0, 12.7], [-6.36, 2.78, 15.39], [-1.61, 2.76, 18.19], [-6.36, 5.53, 7.18], [-4.77, 5.53, 9.94], [-6.36, 5.53, 12.7], [-4.77, 5.54, 15.5], [-7.94, 2.77, 18.11], [-0.57, 5.53, 31.04], [-2.56, 4.15, 31.21], [-2.56, 5.53, 29.04], [-0.57, 4.15, 29.09], [-0.57, 5.53, 27.04], [-2.56, 4.15, 27.03], [-2.58, 5.53, 24.96], [-0.57, 4.15, 24.98], [-0.59, 5.53, 22.92], [-2.56, 4.13, 22.88], [-2.49, 5.53, 20.89], [-0.56, 4.12, 20.84], [-0.57, 2.76, 31.04], [-2.56, 1.38, 31.21], [-2.56, 2.76, 29.04], [-0.57, 1.38, 29.09], [-0.57, 2.76, 27.04], [-2.56, 1.38, 27.03], [-2.54, 2.76, 24.96], [-0.57, 1.38, 24.98], [-0.55, 2.76, 22.95], [-2.56, 1.4, 22.88], [-2.62, 2.76, 20.73], [-0.56, 1.4, 20.84], [-4.55, 5.53, 31.04], [-6.53, 4.15, 31.21], [-6.53, 5.53, 29.04], [-4.55, 4.15, 29.09], [-4.55, 5.53, 27.04], [-6.53, 4.15, 27.03], [-6.53, 5.53, 24.99], [-4.54, 4.14, 24.97], [-4.55, 5.53, 22.93], [-6.53, 4.1, 22.94], [-6.55, 5.53, 21.07], [-4.56, 4.18, 20.82], [-4.55, 2.76, 31.04], [-6.53, 6.91, 31.21], [-6.53, 2.76, 29.04], [-4.55, 6.91, 29.09], [-4.55, 2.76, 27.04], [-6.53, 6.91, 27.03], [-6.54, 2.76, 24.99], [-4.54, 6.92, 24.97], [-4.53, 2.76, 22.89], [-6.53, 6.95, 22.93], [-6.52, 2.76, 20.67], [-4.56, 6.88, 20.83]], "largest_force_eV_per_A": 0.065}, "run_times": ["structure search with the learned potential PET-MAD and D3 (73 atoms): 77 s on 16 vCPUs (Intel Xeon).", "r²SCAN+rVV10 relaxation of a slab in our DFT code, 2 runs (25 to 73 atoms): 690 to 2,874 s each on 16 vCPUs (AMD EPYC).", "r²SCAN+rVV10 single point of a slab in our DFT code, 2 runs (25 to 73 atoms): 166 to 701 s each on 16 vCPUs (AMD EPYC).", "r²SCAN+rVV10 relaxation of a slab in our DFT code (48 atoms): 54 s on 16 vCPUs (AMD EPYC).", "r²SCAN+rVV10 single point of a slab in our DFT code (48 atoms): 27 s on 16 vCPUs (AMD EPYC)."]}